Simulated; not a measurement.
{"formula": "La2Pt3AgSi4", "space_group": "P-4m2", "property": "relaxed structure and formation energy", "method": {"name": "r²SCAN", "program": "dft", "known_error": "On alloys and other crystals with few anions or none in our tests, it missed measured formation enthalpies by 0.05 eV per atom and volumes by 1.5% on average. Its competing phases and elements may have used any of our builds. Put on one zero, their energies agreed within 0.13 meV per atom in nine of ten, but about one magnetic run in fifty ended in another state."}, "notes": ["A learned potential took the relaxation's first steps, and DFT finished it. No distortion of lower symmetry was looked for, except any that an order of spins or orbitals brings, so the crystal may be unstable against one.", "The values with spin–orbit coupling rest on a further run, with no atom moved. All the others leave it out.", "The hull is built from a list of measured and predicted phases of these elements, in the same method. Most of those were relaxed by a learned potential and then loosely by DFT, which in a few left the potential's cell as it was.", "In our tests the cohesive energies of 22 transition metals missed by 0.4 eV per atom on average, and a compound carries its elements' errors in proportion.", "The states at the Fermi level are averaged over about 0.1 eV.", "A label such as Pt1 counts that element's sites, in the structure's order.", "The formation energy is relative to double hcp La, fcc Pt, fcc Ag and diamond Si.", "Our list of phases has no other structure of this formula, so none was compared."], "values": {"formation_energy_eV_per_atom": -1.024, "energy_above_hull_meV_per_atom": 10, "cohesive_energy_eV_per_atom": 5.67, "band_gap_eV": 0.0, "states_at_fermi_level_per_eV_per_atom": 0.41, "unenhanced_sommerfeld_coefficient_mJ_per_K2_per_mol_of_atoms": 0.97, "density_g_per_cm3": 9.66, "volume_Å3_per_atom": 18.62, "magnetic_order": "none", "formation_energy_with_spin_orbit_eV_per_atom": -1.019, "band_gap_with_spin_orbit_eV": 0.0, "states_at_fermi_level_with_spin_orbit_per_eV_per_atom": 0.42, "dimensions_of_bonding": 3, "is_polar": false, "nearest_neighbours_Å": {"Pt–Si": 2.45, "Ag–Si": 2.56, "La–Si": 3.25}, "neighbours": {"La": "8 Si (4 at 3.25 and 4 at 3.28 Å), 6 Pt (4 at 3.31 and 2 at 3.34 Å) and 2 Ag at 3.34 Å [1 more Si at 3.92 Å]", "Pt1": "4 Si at 2.56 Å, 4 Ag at 3.06 Å and 4 La at 3.34 Å", "Pt2": "5 Si (4 at 2.45 and 1 at 2.46 Å) and 4 La at 3.31 Å", "Ag": "4 Si at 2.56 Å, 4 Pt at 3.06 Å and 4 La at 3.34 Å", "Si1 and Si2": "4 Pt at 2.45 Å, 4 Si at 3.06 Å and 4 La at 3.25 Å", "Si3": "3 Pt (1 at 2.46 and 2 at 2.56 Å), 2 Ag at 2.56 Å and 4 La at 3.28 Å [1 more La at 3.92 Å]"}, "shortest_distances_of_other_pairs_Å": {"Pt–Pt": 3.83}, "lowest_mixture_of_other_formulas": [{"formula": "LaPt2Si2", "space_group": "P4/nmm", "share_of_atoms": 0.5, "formation_energy_eV_per_atom": -1.189, "structure_is_from": "the Materials Project"}, {"formula": "LaPtSi2", "space_group": "Cmcm", "share_of_atoms": 0.4, "formation_energy_eV_per_atom": -1.101, "structure_is_from": "the Materials Project"}, {"formula": "Ag", "share_of_atoms": 0.1}], "energy_above_that_mixture_meV_per_atom": 10}, "structure": {"cell": {"a": 4.321, "c": 9.972}, "sites": [["La", "2g", 0, 0.5, 0.2559], ["Pt", "1a", 0, 0, 0], ["Pt", "2g", 0, 0.5, 0.6161], ["Ag", "1b", 0.5, 0.5, 0], ["Si", "1c", 0.5, 0.5, 0.5], ["Si", "1d", 0, 0, 0.5], ["Si", "2g", 0, 0.5, 0.8625]], "relaxed_in": "r²SCAN", "before_relaxation": {"source": "a calculated one from the Alexandria database", "space_group": "P-4m2", "cell": {"a": 4.334, "c": 10.007}, "sites": [["La", "2g", 0, 0.5, 0.2553], ["Pt", "1a", 0, 0, 0], ["Pt", "2g", 0, 0.5, 0.6162], ["Ag", "1b", 0.5, 0.5, 0], ["Si", "1c", 0.5, 0.5, 0.5], ["Si", "1d", 0, 0, 0.5], ["Si", "2g", 0, 0.5, 0.8615]]}}, "notes_on_the_results": {"notes": ["No lower state came from starting with parallel spins."]}, "run_times": {"relaxation_and_ground_state": ["The learned potential PET-MAD, first guess at the structure, which DFT may not use (10 atoms): 17 s on 4 vCPUs (AMD EPYC).", "r²SCAN single point, 5 runs (10 atoms): from 10 s (192 k-points, light settings) to 29 s (486 k-points) on 4 vCPUs (AMD EPYC), summing to 1.7 min.", "r²SCAN relaxation (10 atoms, 196 k-points, 4 steps): 23 s on 4 vCPUs (AMD EPYC).", "r²SCAN single point with band energies (10 atoms, 256 k-points, bands at 126 k-points): 13 s on 16 vCPUs (AMD EPYC).", "r²SCAN single point with density of states (10 atoms, 147 k-points, 1,176-point k-mesh for the density of states): 25 s on 4 vCPUs (AMD EPYC).", "r²SCAN+SOC single point with density of states (10 atoms, 147 k-points, 1,176-point k-mesh for the density of states): 32 s on 16 vCPUs (AMD EPYC).", "Together these used 23 vCPU-minutes."]}}